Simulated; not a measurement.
{"formula": "CaIrZnAl", "space_group": "Cmc2_1", "property": "electric field gradients and quadrupole couplings", "method": {"name": "r²SCAN", "program": "dft", "known_error": "These runs use's own PAW data, which differ from the ground state's."}, "notes": ["The gradients are for atoms at rest. Vzz is the tensor's principal value of largest size. A coupling is the size of eQVzz/h, for the isotope's tabulated quadrupole moment Q (Stone, IAEA, INDC(NDS)-0833, 2021).", "Spin–orbit coupling is left out, which can move the gradients at and beside Ir. In our tests it moved some heavy elements' by next to nothing, and Bi's in Bi₂Se₃ by over half."], "caution": "Some of these results are doubtful; see the notes after them.", "structure": {"cell": {"a": 4.059, "b": 10.615, "c": 7.301}, "sites": [["Ca", "4a", 0, 0.0548, 0], ["Ir", "4a", 0, 0.2226, 0.491], ["Zn", "4a", 0, 0.3435, 0.1881], ["Al", "4a", 0, 0.3228, 0.8061]], "relaxed_in": "r²SCAN", "starting_structure": "a calculated one from the Open Quantum Materials Database"}, "values": {"sites": {"Ca": {"Vzz_1e21_V_per_m2": -4.04, "asymmetry": 0.87, "isotope": "43Ca", "quadrupole_coupling_size_MHz": 3.98, "highest_NQR_line_MHz": 0.783}, "Ir": {"Vzz_1e21_V_per_m2": -4.97, "asymmetry": 0.55, "Vzz_axis": "along c", "isotope": "191Ir", "quadrupole_coupling_size_MHz": 98.1, "highest_NQR_line_MHz": 51.5}, "Zn": {"Vzz_1e21_V_per_m2": 5.84, "asymmetry": 0.55, "isotope": "67Zn", "quadrupole_coupling_size_MHz": 17.2, "highest_NQR_line_MHz": 4.9}, "Al": {"Vzz_1e21_V_per_m2": 3.25, "asymmetry": 0.26, "isotope": "27Al", "quadrupole_coupling_size_MHz": 11.5, "highest_NQR_line_MHz": 3.41}}}, "ground_state": {"method": "r²SCAN", "program": "dft", "energy_above_hull_meV_per_atom": 86, "magnetic_order": "none"}, "notes_on_the_results": {"notes": ["At Ir, a coarser mesh of k-points changes the gradient by 5%.", "By Löwdin's projections in the DFT code, Ir's d orbitals hold 8.43 electrons, and dxy + dx²−y² − (dxz + dyz)/2 − dz² is +0.05, with z along the axis of Vzz. These counts move charge from anions to cations, so they compare only between sites with like neighbours, and to about 0.03 electron. A positive imbalance makes Vzz more positive, but uneven p orbitals, which aren't counted, often outweigh it.", "The gradient at Ir is less sure than the known error says.", "At Ca, Zn and Al, a coarser mesh of k-points may change the gradient by up to a quarter, or by 0.04 × 10²¹ V/m² where it is small.", "Where the asymmetry is near 1, Vzz's sign and axis say little."]}, "run_times": {"this_property": ["r²SCAN single point with electric field gradients (8 atoms, 2,700 k-points): 93 s on 4 vCPUs (Intel Xeon).", "r²SCAN single point with electric field gradients on a coarser k-mesh as a check (8 atoms, 1,344 k-points): 73 s on 4 vCPUs (Intel Xeon).", "r²SCAN single point (8 atoms, 540 k-points): 63 s on 4 vCPUs (Intel Xeon).", "Together these used 15 vCPU-minutes."]}}